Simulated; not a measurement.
{"formula": "CdZn2S3", "space_group": "Cc", "property": "point defect", "of": {"defect": "interstitial S"}, "method": {"name": "r²SCAN supercell at one k-point, searched from several starting structures in PBEsol, corrected for its size, and set against HSE06's band edges", "program": "VASP 6.6.1, with our DFT code for the band edges and the permittivity, and pydefect 0.10.1 for the correction", "known_error": "This sort of defect wasn't checked systematically, but donors' levels deeper than 0.1 eV were 0.4 eV from measured ones on average, and anion vacancies' 0.6 eV; formation energies were 0.5 eV off for Schottky and Frenkel pairs, nearly all in halides, and a like calculation of neutral oxygen vacancies was 0.8 eV off."}, "notes": ["Charges from +2 to −2 were calculated, in a supercell of 48 atoms whose images lie 10.3 Å apart. There, at one mean-value k-point, away from Γ, VASP relaxed 16 defect structures with PBEsol, and then, with r²SCAN, the best at each charge that the defect held. A relaxation stops, often at its first step in the second functional, once it is predicted to gain under 4 meV more in the first or 8 meV in the second, and that gain is counted. One that runs out of steps may have up to 50 meV left. The size correction (after Kumagai and Oba) uses a static permittivity of 8.8 to 8.9 by axis.", "The remaining notes are on the crystal's structure and ground state.", "The gap in r²SCAN is typically 20 to 30% too narrow, by our tests."], "values": {"host_band_gap_eV": 2.82, "stable_charges": [1, 0], "transition_levels": [{"charges": "+1/0", "above_valence_band_eV": 0.63, "below_conduction_band_eV": 2.19}], "formation_energy_with_fermi_level_at_valence_band_top_eV": {"+2": 1.52, "+1": 1.38, "0": 2.01, "-1": 5.11, "-2": 7.84}, "formation_energy_with_fermi_level_in_mid_gap_eV": 2.01, "growth_for_these_energies": {"favours_the_defect": "most", "chemical_potentials_from_elements_at_0_K_eV": {"S": 0.0}, "in_equilibrium_with": ["the phases into which the crystal would decompose, in its place", "elemental S"]}, "opposite_growth": {"chemical_potentials_from_elements_at_0_K_eV": {"S": -1.62}, "in_equilibrium_with": ["the phases into which the crystal would decompose, in its place", "elemental Cd", "solid CdS from the Materials Project"], "adds_to_formation_energy_eV": 1.62}, "unpaired_electrons": {"+1": 1, "0": 0}, "capture_of_a_carrier": {"charge_before": 1, "captures": "electron", "zero_phonon_line_eV": 2.19, "relaxation_energy_eV": 0.4, "mean_phonon_energy_meV": 34, "huang_rhys_factor": 11.7, "classical_barrier_to_nonradiative_capture_eV": 1.99, "emission_peak_if_radiative_eV": 1.79, "emission_width_at_300_K_eV": 0.36}}, "structure": {"cell": {"a": 6.787, "b": 11.804, "c": 6.76, "beta": 109.08}, "sites": [["Cd", "4a", 0, 0.0869, 0], ["Zn", "4a", 0.0004, 0.417, 0.0028], ["Zn", "4a", 0.0017, 0.2547, 0.5038], ["S", "4a", 0.1053, 0.4185, 0.3696], ["S", "4a", 0.1357, 0.2625, 0.8717], ["S", "4a", 0.1386, 0.0947, 0.3946]], "relaxed_in": "r²SCAN", "starting_structure": "a calculated one from the Alexandria database"}, "ground_state": {"method": "r²SCAN", "program": "our DFT code", "energy_above_hull_meV_per_atom": 10, "magnetic_order": "none"}, "notes_on_the_results": {"notes": ["Aligned by the mean electrostatic potential, HSE06's valence-band top lies 0.44 eV below r²SCAN's, and its conduction-band bottom 0.20 eV above r²SCAN's, whose gap is 2.19 eV with the supercell's settings. Unless it is said below, a deep level stays put while those edges move, so its depth changes by that edge's shift.", "No negative state was found to be stable in the gap (though the crossing (0/−2) lies only 0.10 eV inside the conduction band).", "At a charge of 0, it has 1 S at 2.08 Å and 1 Zn at 2.22 Å, and one S atom has moved 0.9 Å away from it. At a charge of +1, with one unpaired electron and 67% of the atoms' spin on two S, it has 1 S at 2.00 Å and 1 Zn at 2.32 Å, and one S atom has moved 0.9 Å away from it.", "At a charge of +2 it or the atoms near it can rearrange, but the best such structure that was found misses being stable by 0.14 eV where it comes nearest: it has 1 S at 1.94 Å, and one S atom has moved 0.8 Å away from it.", "These energies put the crystal 10 meV per atom above its competing phases of other formulas, which is within the functional's error, so it is taken as level with them, which narrows the chemical potentials' range or fixes them.", "At a charge of +1 the defect can capture an electron from the conduction-band bottom, which frees 2.19 eV. The atoms then move, by 3.7 amu^½ Å in mass-weighted distance, and give 0.40 eV to phonons, so the emission peaks at 1.79 eV. Of that relaxation, 0.13 eV is the correction for the cell's size, mostly for the ions' polarisation beyond it. The motion and its forces are only those within the cell. By the forces that set off that motion, the phonons' mean energy is 34 meV, and so the Huang–Rhys factor is 12. That makes the band 0.28 eV wide at half its height in the cold, and 0.36 eV at 300 K. The two states' parabolas cross 2.0 eV up, which is the classical barrier to capture without light. Any error in HSE06's gap passes into these energies. Stiff modes rule the phonons' mean energy, so the Huang–Rhys factor is a lower bound. In our tests in GaN, this method's emission peaks were 0.15 to 0.9 eV too low.", "Each charge's spin was chosen at a k-point that splits degenerate levels, and in PBEsol unless another came close there, so a higher one may be the true one. Only its likeliest places were calculated, so a lower one may have been missed. Only the nearest neighbours are listed, so longer bonds may be left out. HSE06 often makes so wide a gap too narrow, by a few tenths of an eV or, in the widest, by over 2 eV, so levels may lie further from one edge or both than is given, and one just inside the true gap may be missed. The edges' error also passes into the formation energies of charged states, and of those with a shallow or localised carrier."]}, "run_times": {"this_property": ["Our DFT code, r²SCAN single point (12 atoms, 36 k-points): 7 s on 4 vCPUs (AMD EPYC 9R45).", "Our DFT code, HSE06 single point (12 atoms, 36 k-points): 59 s on 16 vCPUs (AMD EPYC).", "Our DFT code, r²SCAN single point with band energies (12 atoms, 80 k-points, bands at 4 k-points): 21 s on 4 vCPUs (AMD EPYC).", "Our DFT code, r²SCAN DFPT Γ-point phonons, permittivity and Born charges with their ground state (12 atoms, 4×4×4 k-mesh, further k-points of its own for the field's response): 87 s on 16 vCPUs (AMD EPYC).", "pydefect, finite-size charge corrections, 25 runs: 2 to 3 s each on 4 vCPUs (AMD EPYC), summing to 57 s.", "Its runs, timed or not, include those on the perfect crystal, and any on an element, but not those behind its hull of competing phases."]}}